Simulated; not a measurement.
{"formula": "Ba6Nb2O11", "space_group": "P1", "property": "dielectric response", "method": {"name": "r²SCAN perturbation theory, at 0 K", "program": "dft", "known_error": "In our tests against measurements, in r²SCAN, electronic permittivities under 5, in transition metals' compounds, were typically 10% off (4 crystals), and static ones from 20 to 40 were 16% off (20, mostly measured at room temperature)."}, "notes": ["The indices and the reflectance, at normal incidence, hold well below the gap and above the vibrations, and the polarisability is by Clausius and Mossotti's relation. A single permittivity is a mean over directions, and the single index and the reflectance follow from the mean electronic permittivity. The principal indices are listed lowest first, and the birefringence is their spread.", "Tensors have x along a and y in the plane of a and b, and a Born tensor is that of the atom at its site's listed position, with a row for each direction of the field. An element's sites are numbered in the structure's order.", "The listed frequencies are harmonic, at Γ and transverse, with each degenerate set given once. Stability away from Γ wasn't calculated.", "The static permittivity is for a cell that keeps its shape, so it leaves out any part from a piezoelectric strain.", "The remaining notes are on the crystal's structure and ground state.", "In a wide-gap oxide of Ti, V, Nb, Ta, Mo or W, the gap in r²SCAN is typically 0 to 15% below the measured edge of absorption, by our tests."], "structure": {"cell": {"a": 6.188, "b": 6.196, "c": 20.402, "alpha": 91.09, "beta": 97.44, "gamma": 119.54}, "sites": [["Ba", "1a", 0, 0, 0], ["Ba", "1a", 0.0391, 0.4949, 0.6838], ["Ba", "1a", 0.1097, 0.0774, 0.1837], ["Ba", "1a", 0.1797, 0.0384, 0.3732], ["Ba", "1a", 0.2681, 0.6294, 0.8735], ["Ba", "1a", 0.3885, 0.1807, 0.7159], ["Ba", "1a", 0.4752, 0.7615, 0.2161], ["Ba", "1a", 0.5282, 0.7223, 0.4058], ["Ba", "1a", 0.6174, 0.2939, 0.9053], ["Ba", "1a", 0.659, 0.8078, 0.5894], ["Ba", "1a", 0.7249, 0.3666, 0.0888], ["Ba", "1a", 0.9385, 0.4379, 0.5006], ["Nb", "1a", 0.2952, 0.1173, 0.5447], ["Nb", "1a", 0.3641, 0.6821, 0.0447], ["Nb", "1a", 0.7561, 0.3992, 0.2947], ["Nb", "1a", 0.8281, 0.8347, 0.7946], ["O", "1a", 0.0058, 0.5313, 0.3712], ["O", "1a", 0.0275, 0.4567, 0.9885], ["O", "1a", 0.1259, 0.8378, 0.6024], ["O", "1a", 0.1973, 0.9927, 0.8256], ["O", "1a", 0.1991, 0.7991, 0.1048], ["O", "1a", 0.2346, 0.3456, 0.6014], ["O", "1a", 0.3136, 0.4092, 0.1038], ["O", "1a", 0.3648, 0.8955, 0.4895], ["O", "1a", 0.4165, 0.9578, 0.9868], ["O", "1a", 0.4411, 0.4004, 0.2946], ["O", "1a", 0.4591, 0.6219, 0.7634], ["O", "1a", 0.4641, 0.387, 0.4854], ["O", "1a", 0.5226, 0.5571, 0.985], ["O", "1a", 0.5734, 0.0609, 0.3259], ["O", "1a", 0.6245, 0.2343, 0.6042], ["O", "1a", 0.7032, 0.9018, 0.0988], ["O", "1a", 0.7678, 0.9583, 0.8715], ["O", "1a", 0.8066, 0.2653, 0.2181], ["O", "1a", 0.8288, 0.5202, 0.7948], ["O", "1a", 0.8851, 0.738, 0.2636], ["O", "1a", 0.8872, 0.01, 0.7181], ["O", "1a", 0.9589, -0.0014, 0.4858]], "relaxed_in": "r²SCAN", "starting_structure": "a guess, made by putting other elements into another crystal's structure, and relaxing or resizing it with learned potentials"}, "values": {"static_permittivity": 22.4, "electronic_permittivity": 4.04, "ionic_permittivity": 18.4, "refractive_index": 2.01, "principal_refractive_indices": [1.993, 2.016, 2.018], "birefringence": 0.025, "reflectance_below_the_gap": 0.112, "electronic_polarisability_Å3_per_formula_unit": 40.3, "static_permittivity_tensor": [[22.3, 1.4, -0.2], [1.4, 24.8, 0.4], [-0.2, 0.4, 20.1]], "electronic_permittivity_tensor": [[4.01, 0.04, 0.02], [0.04, 4.04, -0.01], [0.02, -0.01, 4.07]], "born_charges_e": [{"site": "Ba1", "mean": 2.68, "tensor": [[2.9, 0.05, 0.04], [0.01, 2.78, -0.01], [0.12, -0.02, 2.36]]}, {"site": "Ba2", "mean": 3.07, "tensor": [[3.09, 0.13, 0.12], [-0.06, 2.81, 0.18], [0.17, -0.08, 3.32]]}, {"site": "Ba3", "mean": 3.07, "tensor": [[2.87, 0.11, 0.11], [0.24, 3.03, -0.18], [-0.19, -0.1, 3.31]]}, {"site": "Ba4", "mean": 2.69, "tensor": [[2.3, 0.29, -0.23], [0.21, 2.54, 0.12], [-0.24, 0.1, 3.24]]}, {"site": "Ba5", "mean": 2.69, "tensor": [[2.69, 0.02, 0.06], [-0.06, 2.11, -0.29], [0.06, -0.25, 3.27]]}, {"site": "Ba6", "mean": 2.69, "tensor": [[2.27, 0.22, -0.23], [0.29, 2.56, 0.14], [-0.21, 0.12, 3.25]]}, {"site": "Ba7", "mean": 2.69, "tensor": [[2.29, -0.29, 0.29], [-0.21, 2.54, 0.11], [0.28, 0.1, 3.25]]}, {"site": "Ba8", "mean": 3.07, "tensor": [[2.85, -0.11, -0.12], [-0.24, 3.03, -0.18], [0.15, -0.11, 3.32]]}, {"site": "Ba9", "mean": 3.08, "tensor": [[2.9, 0, 0.21], [0.19, 3.01, 0.02], [-0.03, 0.22, 3.31]]}, {"site": "Ba10", "mean": 2.68, "tensor": [[2.91, -0.01, 0.12], [0.03, 2.76, -0.01], [0.11, 0.12, 2.36]]}, {"site": "Ba11", "mean": 2.67, "tensor": [[2.86, 0.04, -0.02], [-0.04, 2.81, -0.09], [0.07, -0.12, 2.35]]}, {"site": "Ba12", "mean": 2.67, "tensor": [[2.79, -0.04, 0.08], [0.03, 2.86, -0.06], [-0.04, -0.11, 2.36]]}, {"site": "Nb1", "mean": 6.36, "tensor": [[6.48, -0.06, -0.09], [-0.02, 6.46, 0.01], [-0.11, 0.07, 6.14]]}, {"site": "Nb2", "mean": 6.36, "tensor": [[6.46, 0.09, 0.14], [0.05, 6.48, -0.04], [0.06, -0.05, 6.15]]}, {"site": "Nb3", "mean": 5.02, "tensor": [[4.03, 0.02, 0.02], [0.02, 6.36, -0.18], [0.01, -0.53, 4.67]]}, {"site": "Nb4", "mean": 4.99, "tensor": [[5.77, 1.01, 0.14], [1.01, 4.59, 0.05], [0.45, 0.24, 4.61]]}, {"site": "O1", "mean": -2.29, "tensor": [[-1.85, -0.4, -0.98], [-0.51, -1.95, -0.6], [-1.12, -0.53, -3.06]]}, {"site": "O2", "mean": -2.72, "tensor": [[-2.97, -0.84, -0.89], [-0.87, -2.57, -0.63], [-0.76, -0.54, -2.62]]}, {"site": "O3", "mean": -2.66, "tensor": [[-1.91, -0.26, 0.17], [-0.23, -3.45, 0.96], [0.13, 0.88, -2.62]]}, {"site": "O4", "mean": -2.6, "tensor": [[-3.3, -0.8, -0.8], [-0.9, -2.24, -0.13], [-0.87, -0.21, -2.28]]}, {"site": "O5", "mean": -2.65, "tensor": [[-3.22, 0.54, 0.85], [0.48, -2.02, -0.41], [0.78, -0.38, -2.69]]}, {"site": "O6", "mean": -2.69, "tensor": [[-2.86, 0.81, 0.86], [0.84, -2.51, -0.61], [0.75, -0.53, -2.7]]}, {"site": "O7", "mean": -2.72, "tensor": [[-1.97, 0.23, -0.14], [0.2, -3.5, 1.1], [-0.07, 0.96, -2.68]]}, {"site": "O8", "mean": -2.71, "tensor": [[-2.94, 0.81, 0.82], [0.88, -2.47, -0.68], [0.78, -0.61, -2.71]]}, {"site": "O9", "mean": -2.69, "tensor": [[-1.94, 0.31, -0.14], [0.23, -3.42, 1.06], [-0.07, 0.94, -2.71]]}, {"site": "O10", "mean": -2.31, "tensor": [[-3.03, 0.01, -0.01], [0, -2.02, 0.16], [-0.01, 0.2, -1.87]]}, {"site": "O11", "mean": -2.6, "tensor": [[-3.25, -0.94, -0.54], [-0.83, -2.28, -0.61], [-0.63, -0.64, -2.29]]}, {"site": "O12", "mean": -2.71, "tensor": [[-1.94, -0.26, 0.11], [-0.26, -3.49, 1.13], [0.1, 0.98, -2.69]]}, {"site": "O13", "mean": -2.66, "tensor": [[-3.18, 0.6, 0.91], [0.6, -2.07, -0.38], [0.83, -0.37, -2.73]]}, {"site": "O14", "mean": -2.62, "tensor": [[-1.78, 0.03, 0.23], [-0.09, -3.78, 0.78], [0.25, 0.87, -2.29]]}, {"site": "O15", "mean": -2.71, "tensor": [[-3.31, -0.61, -1.02], [-0.54, -2.1, -0.46], [-0.89, -0.44, -2.72]]}, {"site": "O16", "mean": -2.7, "tensor": [[-2.97, -0.83, -0.83], [-0.9, -2.47, -0.65], [-0.77, -0.59, -2.67]]}, {"site": "O17", "mean": -2.3, "tensor": [[-2.34, 0.2, 1.0], [0.16, -1.49, -0.56], [1.04, -0.71, -3.06]]}, {"site": "O18", "mean": -2.29, "tensor": [[-1.84, 0.4, 0.94], [0.52, -1.97, -0.61], [1.12, -0.55, -3.06]]}, {"site": "O19", "mean": -2.31, "tensor": [[-2.26, 0.46, -0.1], [0.46, -2.81, -0.05], [-0.17, -0.08, -1.87]]}, {"site": "O20", "mean": -2.62, "tensor": [[-1.78, -0.05, -0.24], [0.06, -3.78, 0.78], [-0.24, 0.87, -2.29]]}, {"site": "O21", "mean": -2.3, "tensor": [[-1.57, -0.29, 0], [-0.27, -2.28, 1.17], [-0.08, 1.25, -3.05]]}, {"site": "O22", "mean": -2.65, "tensor": [[-3.25, -0.56, -0.85], [-0.5, -2.06, -0.38], [-0.75, -0.37, -2.63]]}], "infrared_active_frequencies_cm-1": [36, 38, 44, 46, 65, 66, 68, 70, 73, 75, 81, 83, 86, 88, 90, 94, 96, 99, 100, 100, 103, 105, 108, 110, 111, 113, 115, 117, 118, 121, 123, 126, 127, 129, 132, 133, 135, 137, 139, 140, 143, 144, 145, 147, 153, 154, 155, 161, 164, 167, 173, 179, 192, 193, 195, 201, 212, 216, 219, 226, 230, 234, 235, 238, 242, 247, 253, 297, 299, 302, 303, 323, 331, 333, 341, 345, 355, 360, 361, 362, 363, 369, 369, 376, 394, 400, 409, 433, 437, 437, 443, 445, 447, 460, 464, 467, 473, 476, 499, 500, 501, 547, 583, 588, 626, 681, 705, 707, 713, 751, 753], "permittivity_that_each_adds": [0.02, 0.01, 0.05, 0.02, 0.78, 0.05, 0.28, 0.34, 0.01, 0.13, 0.07, 0.06, 0.14, 0.1, 0.03, 0.0, 0.07, 0.02, 0.01, 0.02, 0.04, 0.12, 0.05, 0.15, 0.03, 0.07, 0.27, 0.22, 0.03, 0.23, 0.25, 0.65, 0.13, 0.81, 1.13, 0.32, 0.05, 1.29, 0.37, 0.09, 0.22, 0.71, 1.31, 0.9, 0.76, 0.09, 0.24, 0.02, 0.18, 0.02, 0.02, 0.01, 0.07, 0.28, 0.11, 0.1, 0.01, 0.02, 0.03, 0.0, 0.0, 0.0, 0.01, 0.0, 0.0, 0.02, 0.01, 0.42, 0.45, 0.53, 0.49, 0.62, 0.05, 0.0, 0.26, 0.14, 0.03, 0.04, 0.02, 0.01, 0.01, 0.02, 0.03, 0.02, 0.0, 0.02, 0.01, 0.09, 0.13, 0.22, 0.05, 0.08, 0.17, 0.0, 0.03, 0.17, 0.0, 0.05, 0.01, 0.14, 0.01, 0.23, 0.09, 0.03, 0.0, 0.05, 0.0, 0.0, 0.0, 0.0, 0.0], "other_optical_frequencies_cm-1": [], "highest_polar_longitudinal_frequency_cm-1": 756}, "ground_state": {"method": "r²SCAN", "program": "dft", "energy_above_hull_meV_per_atom": 0, "magnetic_order": "none"}, "notes_on_the_results": {"notes": ["Of the 18.4 that the ions add to the mean permittivity, 1.31 comes from the vibration at 145 cm⁻¹ (kinetic energy 52% O, 32% Ba and 16% Nb). The lowest vibration that adds 0.1 or more is at 65 cm⁻¹ (83% Ba), and adds 0.78. The polar vibrations' mean frequency, weighted by what each adds and taken over inverse squares, is 131 cm⁻¹. That leaves out those under 65 cm⁻¹, which together add only 0.09.", "The lowest optical vibration's kinetic energy is 78% Ba, 12% Nb and 10% O, and the highest one's 99% O."]}, "run_times": {"this_property": ["r²SCAN DFPT Γ-point phonons, permittivity and Born charges with their ground state (38 atoms, 16 k-points, further k-points of its own for the field's response): 5.3 min on 16 vCPUs (Intel Xeon)."]}}